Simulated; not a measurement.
{"series": "On surfaces of HfF₄, BCl₃ hands one Cl to a metal atom, and leaves with one of the surface's halogen atoms", "what_changes": "the face or the site", "about": "These values are gathered from the members' own records, and the series may have further members that aren't given here. A pair of members is compared in the methods that have both. The methods disagree on it if two put it in opposite orders, each by more than any stated margin, and it's otherwise too close to tell if one is within that margin. Signs are counted likewise. A percentage is null where the mean size is within the margin. Agreement between methods doesn't show that they're right.", "quantities": [{"quantity": "the barrier from the lowest earlier minimum on the surface to the saddle, in eV", "methods_and_checks": ["A model of a step in thermal atomic layer etching. Materials and reagents are varied systematically, so this pair needn't be a known or workable etch. A star marks what is bound to the surface. Each gas is the one written molecule, though some would condense or form dimers, as those of Al and Ga do strongly. Plane-wave PAW DFT on slabs in the DFT code, with no zero-point terms. A learned potential proposed the structures, r²SCAN+rVV10 converged them, and any other method is a single point on those. This sort missed our check against the temperatures at which chlorosilanes begin to exchange Cl for F on fluoride powders, which tests only an order. Over 14 cases, the path's highest point over the free reagent in r²SCAN+rVV10 put 16 of 22 like pairs (73%) in the measured order, where the mark was 75% and chance gives 50%. No other reagent or sort of surface was tested. Si(CH₃)₄, which doesn't react, lay above SiCl₄ on 5 of the 5 fluorides that have both values, where the mark was 5 of 6. No single step's measured barrier was found. RPBE has no dispersion term, so can put a state that dispersion binds, as it does a large adsorbed molecule, far too high. The methods' agreement is therefore also counted without it. A search with twice the effort and another seed led DFT to a highest saddle or a product over 0.1 eV lower in 8 of 28 repeated cases (by up to 1.19 eV), and to another sort of outcome in 3. On bare oxides alone, it found a lower one in 4 of 7. "], "members": [{"member": "HfF₄(100)", "note": "F* + BCl₃ → Cl* + BFCl₂. B goes to a terminal F of the same Hf atom.", "r²SCAN+rVV10": 0.29, "HSE06-D3(BJ)": 0.27, "rev-vdW-DF2": 0.25, "RPBE": 0.14, "ωB97M-V": 0.28}, {"member": "HfF₄(100) with one added HfF₄ unit", "note": "F* + BCl₃ → Cl* + BFCl₂. B goes to a terminal F of the same Hf atom. Its starting surface lies 0.1 eV above its lowest form.", "r²SCAN+rVV10": 0.32, "HSE06-D3(BJ)": 0.22, "rev-vdW-DF2": 0.19, "RPBE": 0.1, "ωB97M-V": 0.34}, {"member": "amorphous HfF₄", "note": "F* + BCl₃ → Cl* + BFCl₂. B goes to a terminal F of the same Hf atom. Another pose relaxed to a reacted state, so there may be an easier way. Its own record lists a doubt.", "r²SCAN+rVV10": 0.02, "HSE06-D3(BJ)": 0.02, "rev-vdW-DF2": 0.02, "RPBE": 0.02, "ωB97M-V": 0.01}], "agreement": {"margin": 0.03, "all methods but RPBE": {"on_each_member's_sign": {"agree": 2, "disagree": 0, "too_close_to_tell": 1}, "on_each_pair's_order": {"agree": 2, "disagree": 1}}, "all methods": {"on_each_member's_sign": {"agree": 2, "disagree": 0, "too_close_to_tell": 1}, "on_each_pair's_order": {"agree": 2, "disagree": 1}}, "HSE06-D3(BJ) against r²SCAN+rVV10": {"on_each_member's_sign": {"agree": 2, "disagree": 0, "too_close_to_tell": 1}, "on_each_pair's_order": {"agree": 2, "disagree": 0, "too_close_to_tell": 1}, "mean_difference": -0.04, "mean_absolute_difference_as_percent_of_the_mean_size": 19.0, "mean_absolute_difference_in_changes_between_members_as_percent_of_their_mean_size": 33.3}, "rev-vdW-DF2 against r²SCAN+rVV10": {"on_each_member's_sign": {"agree": 2, "disagree": 0, "too_close_to_tell": 1}, "on_each_pair's_order": {"agree": 2, "disagree": 0, "too_close_to_tell": 1}, "mean_difference": -0.0567, "mean_absolute_difference_as_percent_of_the_mean_size": 27.0, "mean_absolute_difference_in_changes_between_members_as_percent_of_their_mean_size": 43.3}, "ωB97M-V against r²SCAN+rVV10": {"on_each_member's_sign": {"agree": 2, "disagree": 0, "too_close_to_tell": 1}, "on_each_pair's_order": {"agree": 2, "disagree": 0, "too_close_to_tell": 1}, "mean_difference": 0.0, "mean_absolute_difference_as_percent_of_the_mean_size": 6.3, "mean_absolute_difference_in_changes_between_members_as_percent_of_their_mean_size": 10.0}, "RPBE against r²SCAN+rVV10": {"on_each_member's_sign": {"agree": 2, "disagree": 0, "too_close_to_tell": 1}, "on_each_pair's_order": {"agree": 2, "disagree": 0, "too_close_to_tell": 1}, "mean_difference": -0.123, "mean_absolute_difference_as_percent_of_the_mean_size": 58.7, "mean_absolute_difference_in_changes_between_members_as_percent_of_their_mean_size": 73.3}}}, {"quantity": "the largest rise on the whole way from the reactants to the products, any desorption included, in eV", "methods_and_checks": ["A model of a step in thermal atomic layer etching. Materials and reagents are varied systematically, so this pair needn't be a known or workable etch. A star marks what is bound to the surface. Each gas is the one written molecule, though some would condense or form dimers, as those of Al and Ga do strongly. Plane-wave PAW DFT on slabs in the DFT code, with no zero-point terms. A learned potential proposed the structures, r²SCAN+rVV10 converged them, and any other method is a single point on those. This sort missed our check against the temperatures at which chlorosilanes begin to exchange Cl for F on fluoride powders, which tests only an order. Over 14 cases, the path's highest point over the free reagent in r²SCAN+rVV10 put 16 of 22 like pairs (73%) in the measured order, where the mark was 75% and chance gives 50%. No other reagent or sort of surface was tested. Si(CH₃)₄, which doesn't react, lay above SiCl₄ on 5 of the 5 fluorides that have both values, where the mark was 5 of 6. No single step's measured barrier was found. RPBE has no dispersion term, so can put a state that dispersion binds, as it does a large adsorbed molecule, far too high. The methods' agreement is therefore also counted without it. A search with twice the effort and another seed led DFT to a highest saddle or a product over 0.1 eV lower in 8 of 28 repeated cases (by up to 1.19 eV), and to another sort of outcome in 3. On bare oxides alone, it found a lower one in 4 of 7. "], "members": [{"member": "HfF₄(100)", "note": "F* + BCl₃ → Cl* + BFCl₂. B goes to a terminal F of the same Hf atom. In r²SCAN+rVV10 it is the leaving molecule's desorption (with any later settling of the surface), after the exchange, from the most strongly bound state that a separate search found, into which no path was calculated. Along the path alone it's 0.29 eV.", "r²SCAN+rVV10": 0.73, "HSE06-D3(BJ)": 0.58, "rev-vdW-DF2": 0.48, "RPBE": 0.68, "ωB97M-V": 0.72}, {"member": "HfF₄(100) with one added HfF₄ unit", "note": "F* + BCl₃ → Cl* + BFCl₂. B goes to a terminal F of the same Hf atom. Its starting surface lies 0.1 eV above its lowest form. In r²SCAN+rVV10 it is the leaving molecule's desorption (with any later settling of the surface), after the exchange, from the most strongly bound state that a separate search found, into which no path was calculated. Along the path alone it's 0.61 eV.", "r²SCAN+rVV10": 0.9, "HSE06-D3(BJ)": 0.76, "rev-vdW-DF2": 0.59, "RPBE": 0.72, "ωB97M-V": 0.88}, {"member": "amorphous HfF₄", "note": "F* + BCl₃ → Cl* + BFCl₂. B goes to a terminal F of the same Hf atom. Another pose relaxed to a reacted state, so there may be an easier way. In r²SCAN+rVV10 it is the leaving molecule's desorption (with any later settling of the surface), after the exchange, from the most strongly bound state that was found, into which no path was calculated. Along the path alone it's 0.32 eV. Its own record lists a doubt.", "r²SCAN+rVV10": 0.81, "HSE06-D3(BJ)": 0.68, "rev-vdW-DF2": 0.52, "RPBE": 0.66, "ωB97M-V": 0.76}], "agreement": {"margin": 0.03, "all methods but RPBE": {"on_each_member's_sign": {"agree": 3, "disagree": 0}, "on_each_pair's_order": {"agree": 3, "disagree": 0}}, "all methods": {"on_each_member's_sign": {"agree": 3, "disagree": 0}, "on_each_pair's_order": {"agree": 2, "disagree": 0, "too_close_to_tell": 1}}, "HSE06-D3(BJ) against r²SCAN+rVV10": {"on_each_member's_sign": {"agree": 3, "disagree": 0}, "on_each_pair's_order": {"agree": 3, "disagree": 0}, "mean_difference": -0.14, "mean_absolute_difference_as_percent_of_the_mean_size": 17.2, "mean_absolute_difference_in_changes_between_members_as_percent_of_their_mean_size": 11.8}, "rev-vdW-DF2 against r²SCAN+rVV10": {"on_each_member's_sign": {"agree": 3, "disagree": 0}, "on_each_pair's_order": {"agree": 3, "disagree": 0}, "mean_difference": -0.283, "mean_absolute_difference_as_percent_of_the_mean_size": 34.8, "mean_absolute_difference_in_changes_between_members_as_percent_of_their_mean_size": 35.3}, "ωB97M-V against r²SCAN+rVV10": {"on_each_member's_sign": {"agree": 3, "disagree": 0}, "on_each_pair's_order": {"agree": 3, "disagree": 0}, "mean_difference": -0.0267, "mean_absolute_difference_as_percent_of_the_mean_size": 3.3, "mean_absolute_difference_in_changes_between_members_as_percent_of_their_mean_size": 23.5}, "RPBE against r²SCAN+rVV10": {"on_each_member's_sign": {"agree": 3, "disagree": 0}, "on_each_pair's_order": {"agree": 2, "disagree": 0, "too_close_to_tell": 1}, "mean_difference": -0.127, "mean_absolute_difference_as_percent_of_the_mean_size": 15.6, "mean_absolute_difference_in_changes_between_members_as_percent_of_their_mean_size": 76.5}}}, {"quantity": "the saddle's energy from the gas, in eV", "methods_and_checks": ["A model of a step in thermal atomic layer etching. Materials and reagents are varied systematically, so this pair needn't be a known or workable etch. A star marks what is bound to the surface. Each gas is the one written molecule, though some would condense or form dimers, as those of Al and Ga do strongly. Plane-wave PAW DFT on slabs in the DFT code, with no zero-point terms. A learned potential proposed the structures, r²SCAN+rVV10 converged them, and any other method is a single point on those. This sort missed our check against the temperatures at which chlorosilanes begin to exchange Cl for F on fluoride powders, which tests only an order. Over 14 cases, the path's highest point over the free reagent in r²SCAN+rVV10 put 16 of 22 like pairs (73%) in the measured order, where the mark was 75% and chance gives 50%. No other reagent or sort of surface was tested. Si(CH₃)₄, which doesn't react, lay above SiCl₄ on 5 of the 5 fluorides that have both values, where the mark was 5 of 6. No single step's measured barrier was found. RPBE has no dispersion term, so can put a state that dispersion binds, as it does a large adsorbed molecule, far too high. The methods' agreement is therefore also counted without it. A search with twice the effort and another seed led DFT to a highest saddle or a product over 0.1 eV lower in 8 of 28 repeated cases (by up to 1.19 eV), and to another sort of outcome in 3. On bare oxides alone, it found a lower one in 4 of 7. "], "members": [{"member": "HfF₄(100)", "note": "F* + BCl₃ → Cl* + BFCl₂. B goes to a terminal F of the same Hf atom.", "r²SCAN+rVV10": -0.31, "HSE06-D3(BJ)": -0.24, "rev-vdW-DF2": -0.13, "RPBE": 0.68, "ωB97M-V": -0.33}, {"member": "HfF₄(100) with one added HfF₄ unit", "note": "F* + BCl₃ → Cl* + BFCl₂. B goes to a terminal F of the same Hf atom. Its starting surface lies 0.1 eV above its lowest form.", "r²SCAN+rVV10": -0.39, "HSE06-D3(BJ)": -0.36, "rev-vdW-DF2": -0.2, "RPBE": 0.51, "ωB97M-V": -0.36}, {"member": "amorphous HfF₄", "note": "F* + BCl₃ → Cl* + BFCl₂. B goes to a terminal F of the same Hf atom. Another pose relaxed to a reacted state, so there may be an easier way. Its own record lists a doubt.", "r²SCAN+rVV10": -0.42, "HSE06-D3(BJ)": -0.31, "rev-vdW-DF2": -0.21, "RPBE": 0.66, "ωB97M-V": -0.38}], "agreement": {"margin": 0.03, "all methods but RPBE": {"on_each_member's_sign": {"agree": 3, "disagree": 0}, "on_each_pair's_order": {"agree": 1, "disagree": 0, "too_close_to_tell": 2}}, "all methods": {"on_each_member's_sign": {"agree": 0, "disagree": 3}, "on_each_pair's_order": {"agree": 0, "disagree": 0, "too_close_to_tell": 3}}, "HSE06-D3(BJ) against r²SCAN+rVV10": {"on_each_member's_sign": {"agree": 3, "disagree": 0}, "on_each_pair's_order": {"agree": 2, "disagree": 0, "too_close_to_tell": 1}, "mean_difference": 0.07, "mean_absolute_difference_as_percent_of_the_mean_size": 18.8, "mean_absolute_difference_in_changes_between_members_as_percent_of_their_mean_size": 72.7}, "rev-vdW-DF2 against r²SCAN+rVV10": {"on_each_member's_sign": {"agree": 3, "disagree": 0}, "on_each_pair's_order": {"agree": 2, "disagree": 0, "too_close_to_tell": 1}, "mean_difference": 0.193, "mean_absolute_difference_as_percent_of_the_mean_size": 51.8, "mean_absolute_difference_in_changes_between_members_as_percent_of_their_mean_size": 27.3}, "ωB97M-V against r²SCAN+rVV10": {"on_each_member's_sign": {"agree": 3, "disagree": 0}, "on_each_pair's_order": {"agree": 1, "disagree": 0, "too_close_to_tell": 2}, "mean_difference": 0.0167, "mean_absolute_difference_as_percent_of_the_mean_size": 8.0, "mean_absolute_difference_in_changes_between_members_as_percent_of_their_mean_size": 54.5}, "RPBE against r²SCAN+rVV10": {"on_each_member's_sign": {"agree": 0, "disagree": 3}, "on_each_pair's_order": {"agree": 1, "disagree": 0, "too_close_to_tell": 2}, "mean_difference": 0.99, "mean_absolute_difference_as_percent_of_the_mean_size": 265.2, "mean_absolute_difference_in_changes_between_members_as_percent_of_their_mean_size": 163.6}}}, {"quantity": "the adsorption energy, in eV", "methods_and_checks": ["A model of a step in thermal atomic layer etching. Materials and reagents are varied systematically, so this pair needn't be a known or workable etch. A star marks what is bound to the surface. Each gas is the one written molecule, though some would condense or form dimers, as those of Al and Ga do strongly. Plane-wave PAW DFT on slabs in the DFT code, with no zero-point terms. A learned potential proposed the structures, r²SCAN+rVV10 converged them, and any other method is a single point on those. This sort missed our check against the temperatures at which chlorosilanes begin to exchange Cl for F on fluoride powders, which tests only an order. Over 14 cases, the path's highest point over the free reagent in r²SCAN+rVV10 put 16 of 22 like pairs (73%) in the measured order, where the mark was 75% and chance gives 50%. No other reagent or sort of surface was tested. Si(CH₃)₄, which doesn't react, lay above SiCl₄ on 5 of the 5 fluorides that have both values, where the mark was 5 of 6. No single step's measured barrier was found. RPBE has no dispersion term, so can put a state that dispersion binds, as it does a large adsorbed molecule, far too high. The methods' agreement is therefore also counted without it. A search with twice the effort and another seed led DFT to a highest saddle or a product over 0.1 eV lower in 8 of 28 repeated cases (by up to 1.19 eV), and to another sort of outcome in 3. On bare oxides alone, it found a lower one in 4 of 7. "], "members": [{"member": "HfF₄(100)", "note": "F* + BCl₃ → Cl* + BFCl₂.", "r²SCAN+rVV10": -0.6, "HSE06-D3(BJ)": -0.5, "rev-vdW-DF2": -0.37, "RPBE": 0.53, "ωB97M-V": -0.61}, {"member": "HfF₄(100) with one added HfF₄ unit", "note": "F* + BCl₃ → Cl* + BFCl₂. The gas is bound as an adduct, by its B to the surface's F. Its starting surface lies 0.1 eV above its lowest form.", "r²SCAN+rVV10": -0.95, "HSE06-D3(BJ)": -0.83, "rev-vdW-DF2": -0.57, "RPBE": 0.72, "ωB97M-V": -0.94}, {"member": "amorphous HfF₄", "note": "F* + BCl₃ → Cl* + BFCl₂. The gas is bound as an adduct, by its B to the surface's F. A ligand has all but passed to the surface. Its own record lists a doubt.", "r²SCAN+rVV10": -0.68, "HSE06-D3(BJ)": -0.61, "rev-vdW-DF2": -0.43, "RPBE": 0.47, "ωB97M-V": -0.65}], "agreement": {"margin": 0.03, "all methods but RPBE": {"on_each_member's_sign": {"agree": 3, "disagree": 0}, "on_each_pair's_order": {"agree": 3, "disagree": 0}}, "all methods": {"on_each_member's_sign": {"agree": 0, "disagree": 3}, "on_each_pair's_order": {"agree": 1, "disagree": 2}}, "HSE06-D3(BJ) against r²SCAN+rVV10": {"on_each_member's_sign": {"agree": 3, "disagree": 0}, "on_each_pair's_order": {"agree": 3, "disagree": 0}, "mean_difference": 0.0967, "mean_absolute_difference_as_percent_of_the_mean_size": 13.0, "mean_absolute_difference_in_changes_between_members_as_percent_of_their_mean_size": 14.3}, "rev-vdW-DF2 against r²SCAN+rVV10": {"on_each_member's_sign": {"agree": 3, "disagree": 0}, "on_each_pair's_order": {"agree": 3, "disagree": 0}, "mean_difference": 0.287, "mean_absolute_difference_as_percent_of_the_mean_size": 38.6, "mean_absolute_difference_in_changes_between_members_as_percent_of_their_mean_size": 42.9}, "ωB97M-V against r²SCAN+rVV10": {"on_each_member's_sign": {"agree": 3, "disagree": 0}, "on_each_pair's_order": {"agree": 3, "disagree": 0}, "mean_difference": 0.01, "mean_absolute_difference_as_percent_of_the_mean_size": 2.2, "mean_absolute_difference_in_changes_between_members_as_percent_of_their_mean_size": 11.4}, "RPBE against r²SCAN+rVV10": {"on_each_member's_sign": {"agree": 0, "disagree": 3}, "on_each_pair's_order": {"agree": 1, "disagree": 2}, "mean_difference": 1.32, "mean_absolute_difference_as_percent_of_the_mean_size": 177.1, "mean_absolute_difference_in_changes_between_members_as_percent_of_their_mean_size": 154.3}}}, {"quantity": "the reaction energy, in eV", "methods_and_checks": ["A model of a step in thermal atomic layer etching. Materials and reagents are varied systematically, so this pair needn't be a known or workable etch. A star marks what is bound to the surface. Each gas is the one written molecule, though some would condense or form dimers, as those of Al and Ga do strongly. Plane-wave PAW DFT on slabs in the DFT code, with no zero-point terms. A learned potential proposed the structures, r²SCAN+rVV10 converged them, and any other method is a single point on those. This sort missed our check against the temperatures at which chlorosilanes begin to exchange Cl for F on fluoride powders, which tests only an order. Over 14 cases, the path's highest point over the free reagent in r²SCAN+rVV10 put 16 of 22 like pairs (73%) in the measured order, where the mark was 75% and chance gives 50%. No other reagent or sort of surface was tested. Si(CH₃)₄, which doesn't react, lay above SiCl₄ on 5 of the 5 fluorides that have both values, where the mark was 5 of 6. No single step's measured barrier was found. RPBE has no dispersion term, so can put a state that dispersion binds, as it does a large adsorbed molecule, far too high. The methods' agreement is therefore also counted without it. A search with twice the effort and another seed led DFT to a highest saddle or a product over 0.1 eV lower in 8 of 28 repeated cases (by up to 1.19 eV), and to another sort of outcome in 3. On bare oxides alone, it found a lower one in 4 of 7. "], "members": [{"member": "HfF₄(100)", "note": "F* + BCl₃ → Cl* + BFCl₂.", "r²SCAN+rVV10": -0.37, "HSE06-D3(BJ)": -0.39, "rev-vdW-DF2": -0.3, "RPBE": -0.18, "ωB97M-V": -0.39}, {"member": "HfF₄(100) with one added HfF₄ unit", "note": "F* + BCl₃ → Cl* + BFCl₂. The surfaces before and after are each in the lowest form that was found with the ligand on that atom, and not the path's own. Any moves count from a rebuilt surface, 0.09 eV below the prepared one in r²SCAN+rVV10, in which the Hf atom has 6 F as neighbours. r²SCAN+rVV10 chose those forms, and in rev-vdW-DF2, RPBE and HSE06-D3(BJ) the path's own starting surface is lower, and in rev-vdW-DF2 and RPBE the path's own product is lower.", "r²SCAN+rVV10": -0.38, "rev-vdW-DF2": -0.31, "RPBE": -0.25, "HSE06-D3(BJ)": -0.4, "ωB97M-V": -0.39}, {"member": "amorphous HfF₄", "note": "F* + BCl₃ → Cl* + BFCl₂. Its own record lists a doubt.", "r²SCAN+rVV10": -0.42, "HSE06-D3(BJ)": -0.44, "rev-vdW-DF2": -0.34, "RPBE": -0.21, "ωB97M-V": -0.44}], "agreement": {"margin": 0.03, "all methods but RPBE": {"on_each_member's_sign": {"agree": 3, "disagree": 0}, "on_each_pair's_order": {"agree": 1, "disagree": 0, "too_close_to_tell": 2}}, "all methods": {"on_each_member's_sign": {"agree": 3, "disagree": 0}, "on_each_pair's_order": {"agree": 0, "disagree": 1, "too_close_to_tell": 2}}, "HSE06-D3(BJ) against r²SCAN+rVV10": {"on_each_member's_sign": {"agree": 3, "disagree": 0}, "on_each_pair's_order": {"agree": 2, "disagree": 0, "too_close_to_tell": 1}, "mean_difference": -0.02, "mean_absolute_difference_as_percent_of_the_mean_size": 5.1, "mean_absolute_difference_in_changes_between_members_as_percent_of_their_mean_size": 0.0}, "rev-vdW-DF2 against r²SCAN+rVV10": {"on_each_member's_sign": {"agree": 3, "disagree": 0}, "on_each_pair's_order": {"agree": 1, "disagree": 0, "too_close_to_tell": 2}, "mean_difference": 0.0733, "mean_absolute_difference_as_percent_of_the_mean_size": 18.8, "mean_absolute_difference_in_changes_between_members_as_percent_of_their_mean_size": 20.0}, "ωB97M-V against r²SCAN+rVV10": {"on_each_member's_sign": {"agree": 3, "disagree": 0}, "on_each_pair's_order": {"agree": 2, "disagree": 0, "too_close_to_tell": 1}, "mean_difference": -0.0167, "mean_absolute_difference_as_percent_of_the_mean_size": 4.3, "mean_absolute_difference_in_changes_between_members_as_percent_of_their_mean_size": 20.0}, "RPBE against r²SCAN+rVV10": {"on_each_member's_sign": {"agree": 3, "disagree": 0}, "on_each_pair's_order": {"agree": 0, "disagree": 1, "too_close_to_tell": 2}, "mean_difference": 0.177, "mean_absolute_difference_as_percent_of_the_mean_size": 45.3, "mean_absolute_difference_in_changes_between_members_as_percent_of_their_mean_size": 160.0}}}]}